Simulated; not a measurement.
{"material": "amorphous Si₅₂N₂₈C₂₀ at 2.580 g/cm³", "family": "covalent amorphous films", "design": {"base": "Si", "second": "N", "second_percent": 28, "third": "C", "third_percent": 20, "fourth": null, "fourth_percent": 0, "packing": 94}, "nominal_atomic_percent": {"C": 20.0, "N": 28.0, "Si": 52.0}, "method": "One cell of this glass, which learned potentials quenched from the melt and DFT then relaxed. One cell's values scatter about the glass's. Springs hindered gas molecules from forming while it was hot, and where there is Si they also hinder any O from bonding to C or H. The density is an input. So fast a quench leaves far more dangling bonds than a real film has, and the composition may really crystallise or unmix. VASP then calculated the cells in r²SCAN+rVV10 at one k-point, without spin. A cell counts as relaxed if no force is over 0.15 eV/Å. A learned potential proposes how the ions follow a strain or a field, and directions in which it slides are pinned. That can leave one cell's modulus a fifth too high. The moduli are Voigt's averages, an upper bound. Neighbours are counted within 0.4 Å of the sum of their covalent radii but not across four-membered rings, and their means are over the atoms other than hydrogen. The mean bond length averages each kind of bond's median, and leaves out bonds to hydrogen. The formation energy is from the elements' crystals and molecules, whose runs had their own cutoff and k-meshes, with no correction. The electrons' responses are plain r²SCAN's. The spectrum is of independent electrons on a finer mesh, with the empty bands raised by HSE06's shift. The index is at 633 nm, from ε∞ in a finite field, with that spectrum's dispersion. A defect's absorption can pull a cell's index below √ε∞.", "check_against_measurements": {"summary": "Against measurements on deposited films, at their measured densities, this method's mean error, and its root-mean-square error in a change, were: Young's modulus 15% high and 31% (9 cases, and 4 with no value); index 31% high and 76% (10 cases, and 7 with no value); dielectric constant κ 4% low and 23% (13 cases, and 1 with no value). Over amorphous materials of all sorts, they were 1% high and 2% for 50 bond lengths, and 1% high and 13% for 53 coordination numbers. The index did no better than predicting no change. No formation energy or thermal conductivity was compared.", "properties": {"Young's modulus": {"bar": "missed, with an error in a change of 31%, against a bar of 22% and 143% for predicting no change", "least_change_taken_as_resolved": "37%"}, "dielectric constant κ": {"bar": "missed, with an error in a change of 23%, against a bar of 15% and 40% for predicting no change", "least_change_taken_as_resolved": "27%"}, "mean bond length": {"bar": "missed, with an error in a change of 2.7% among films, against a bar of 2% and 22% for predicting no change", "least_change_taken_as_resolved": "4%"}, "mean coordination number": {"bar": "missed, with an error in a change of 13% (15% among films), against a bar of 10% and 69% for predicting no change", "least_change_taken_as_resolved": "17%"}}, "failed": {"refractive index": "an error in a change of 76%, against a bar of 3.5% and 18% for predicting no change"}}, "atoms_in_the_cell": {"C": 20, "N": 28, "Si": 52}, "density_g_per_cm3": 2.58, "youngs_modulus_gpa": 209.274, "mean_coordination": 3.56, "mean_bond_length_angstrom": 1.909, "formation_energy_ev_per_atom": -0.335, "pressure_gpa": -10.08, "static_dielectric_constant": 11.363, "refractive_index": 2.795, "bulk_modulus_gpa": 107.717, "shear_modulus_gpa": 88.962, "electronic_dielectric_constant": 6.76, "hse06_gap_between_levels_at_gamma_ev": 1.001, "failures": [], "structure_from_the_learned_potential": {"cubic_cell_side_angstrom": 11.044, "positions_angstrom": {"C": [[2.846, 3.66, 4.729], [5.178, 2.975, 7.198], [8.614, 4.991, 3.873], [1.231, 1.258, 3.683], [6.566, 6.756, 2.416], [5.01, 8.194, 9.683], [0.582, 3.591, 10.147], [1.819, 2.551, 7.354], [3.055, 9.515, 7.698], [2.13, 5.854, 0.59], [3.04, 9.84, 3.814], [5.716, 5.261, 5.262], [7.38, 0.797, 7.99], [7.625, 4.2, 0.986], [0.653, 10.788, 6.194], [3.554, 4.11, 9.499], [9.906, 1.917, 8.219], [7.942, 7.089, 10.573], [3.684, 0.798, 5.766], [3.423, 6.648, 3.465]], "N": [[5.92, 5.585, 8.447], [7.994, 3.1, 6.055], [6.237, 2.844, 9.772], [3.73, 1.714, 2.536], [6.433, 9.403, 1.023], [5.015, 4.238, 2.565], [0.909, 5.31, 6.546], [0.755, 7.863, 7.828], [3.911, 8.094, 1.367], [9.46, 10.181, 9.548], [9.094, 8.642, 1.855], [8.544, 1.536, 10.879], [5.454, 10.852, 3.255], [2.28, 1.601, 10.327], [5.835, 2.37, 4.36], [1.448, 3.244, 1.634], [3.46, 6.569, 7.383], [5.553, 7.784, 6.93], [10.745, 3.256, 5.064], [1.675, 7.98, 5.591], [7.728, 7.741, 5.023], [9.658, 2.449, 2.522], [1.069, 7.89, 2.672], [5.273, 5.676, 0.068], [10.147, 5.01, 1.119], [3.997, 10.656, 0.582], [6.351, 1.631, 1.531], [4.53, 0.683, 8.913]], "Si": [[4.889, 7.571, 2.717], [1.858, 6.711, 6.806], [1.51, 9.226, 6.839], [3.477, 2.53, 6.322], [8.772, 0.746, 9.297], [5.881, 1.72, 8.5], [2.092, 0.181, 4.849], [9.816, 1.296, 1.13], [4.815, 9.046, 0.226], [6.744, 10.929, 1.969], [4.193, 8.156, 8.063], [9.055, 4.152, 2.3], [5.292, 2.517, 2.704], [6.1, 5.168, 1.515], [7.564, 7.99, 1.23], [10.452, 8.36, 2.983], [1.238, 3.771, 5.822], [6.446, 8.654, 5.815], [0.931, 2.153, 0.31], [2.504, 7.088, 1.788], [10.108, 3.757, 9.089], [4.134, 4.99, 4.055], [5.169, 6.128, 6.918], [3.597, 5.264, 10.794], [6.065, 6.702, 9.854], [8.853, 5.179, 10.911], [9.869, 10.978, 5.404], [2.123, 3.104, 9.176], [4.16, 10.857, 7.352], [9.355, 8.488, 5.218], [6.286, 3.453, 5.699], [7.281, 6.206, 4.131], [0.781, 4.617, 0.695], [0.557, 1.084, 7.648], [0.181, 10.433, 9.515], [0.633, 8.117, 9.73], [5.415, 0.795, 4.923], [9.249, 8.323, 9.559], [2.248, 8.106, 4.012], [8.62, 1.67, 6.857], [5.227, 4.035, 8.843], [3.602, 0.612, 10.318], [2.272, 2.552, 3.06], [7.148, 2.555, 0.22], [10.618, 1.888, 3.941], [4.908, 9.346, 4.119], [3.781, 11.02, 2.387], [9.243, 4.179, 5.368], [6.486, 10.734, 6.734], [9.119, 10.392, 2.389], [10.255, 5.266, 7.19], [10.003, 7.578, 7.418]]}}, "structure_relaxed_by_dft": {"cubic_cell_side_angstrom": 11.044, "positions_angstrom": {"C": [[2.848, 3.653, 4.718], [5.183, 2.988, 7.183], [8.683, 5.108, 3.866], [1.212, 1.231, 3.645], [6.561, 6.765, 2.44], [5.05, 8.23, 9.691], [0.571, 3.584, 10.156], [1.821, 2.545, 7.335], [3.038, 9.527, 7.719], [2.158, 5.815, 0.603], [3.008, 9.822, 3.787], [5.72, 5.272, 5.246], [7.385, 0.831, 7.944], [7.627, 4.222, 0.983], [0.625, 10.742, 6.121], [3.562, 4.065, 9.518], [9.908, 1.934, 8.175], [7.989, 7.125, 10.627], [3.669, 0.779, 5.743], [3.435, 6.649, 3.466]], "N": [[5.934, 5.591, 8.449], [8.002, 3.143, 5.993], [6.256, 2.854, 9.759], [3.722, 1.715, 2.537], [6.45, 9.419, 1.075], [5.015, 4.249, 2.555], [0.917, 5.293, 6.558], [0.779, 7.835, 7.824], [3.927, 8.073, 1.376], [9.459, 10.226, 9.515], [9.111, 8.689, 2.09], [8.544, 1.543, 10.875], [5.418, 10.856, 3.271], [2.211, 1.542, 10.318], [5.824, 2.37, 4.353], [1.423, 3.227, 1.64], [3.47, 6.553, 7.396], [5.54, 7.784, 6.943], [10.756, 3.285, 5.043], [1.693, 7.94, 5.595], [7.69, 7.74, 5.067], [9.645, 2.501, 2.506], [1.023, 7.774, 2.731], [5.277, 5.676, 0.055], [10.16, 5.047, 1.118], [3.994, 10.651, 0.585], [6.352, 1.643, 1.534], [4.512, 0.711, 8.889]], "Si": [[4.896, 7.586, 2.742], [1.872, 6.687, 6.823], [1.515, 9.2, 6.816], [3.487, 2.513, 6.31], [8.761, 0.785, 9.272], [5.877, 1.742, 8.481], [2.085, 0.159, 4.834], [9.792, 1.295, 1.145], [4.821, 9.049, 0.243], [6.714, 10.952, 2.002], [4.188, 8.153, 8.091], [9.049, 4.212, 2.273], [5.284, 2.533, 2.692], [6.097, 5.19, 1.509], [7.587, 8.012, 1.312], [10.38, 7.898, 3.077], [1.268, 3.765, 5.835], [6.43, 8.676, 5.857], [0.905, 2.15, 0.321], [2.541, 7.036, 1.787], [10.113, 3.763, 9.075], [4.14, 4.988, 4.047], [5.172, 6.127, 6.915], [3.603, 5.233, 10.806], [6.076, 6.721, 9.862], [8.848, 5.232, 10.917], [9.83, 10.793, 5.265], [2.112, 3.09, 9.175], [4.153, 10.857, 7.338], [9.352, 8.342, 5.266], [6.27, 3.472, 5.679], [7.232, 6.22, 4.158], [0.801, 4.626, 0.692], [0.545, 1.089, 7.585], [0.162, 10.35, 9.259], [0.711, 8.146, 9.753], [5.398, 0.796, 4.907], [9.282, 8.349, 9.572], [2.246, 8.067, 4.014], [8.605, 1.739, 6.825], [5.232, 4.048, 8.848], [3.575, 0.585, 10.294], [2.283, 2.565, 3.059], [7.145, 2.573, 0.215], [10.701, 2.053, 3.831], [4.869, 9.35, 4.147], [3.758, 11.023, 2.374], [9.27, 4.245, 5.37], [6.5, 10.759, 6.708], [9.047, 10.473, 2.553], [10.281, 5.261, 7.218], [10.032, 7.554, 7.461]]}}, "run_times": ["melt and quenches on learned NEPs in LAMMPS, and an anneal on PET-MAD-S 1.6, 6 runs (100 atoms): 2,226 to 4,268 s each on 4 vCPUs (AMD EPYC, Intel Xeon).", "r²SCAN+rVV10 relaxation in VASP, 6 runs (100 atoms): 383 to 1,386 s each on 16 vCPUs (AMD EPYC, Intel Xeon).", "r²SCAN response to a field in VASP, 3 runs (100 atoms): 1,623 to 2,939 s each on 16 vCPUs (AMD EPYC).", "r²SCAN response to a field in VASP (again, by damped steps, as the Born charges had missed their sum rule) (100 atoms): 4,734 s on 16 vCPUs (AMD EPYC).", "r²SCAN+rVV10 force constants in VASP, 3 runs (100 atoms): 532 to 638 s each on 16 vCPUs (AMD EPYC, Intel Xeon).", "r²SCAN+rVV10 elastic constants in VASP, 6 runs (100 atoms): 589 to 1,029 s each on 16 vCPUs (AMD EPYC, Intel Xeon).", "HSE06 levels in VASP, 4 runs (100 atoms): 75 to 672 s each on 16 vCPUs (AMD EPYC).", "r²SCAN optical spectrum in VASP, 4 runs (100 atoms): 395 to 504 s each on 16 vCPUs (AMD EPYC, Intel Xeon).", "r²SCAN response to a field in VASP, with no result: 55 s on 16 vCPUs (Intel Xeon)."]}